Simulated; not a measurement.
{"formula": "CaFe3N3", "space_group": "P2_1/m", "property": "magnetic ordering temperature, exchange couplings and magnons", "method": {"name": "r²SCAN linear response, with a classical Monte Carlo", "program": "The DFT code and UppASD 6.0.2"}, "notes": ["These values belong to the calculated collinear order, which may well not be the real one, and another order would have others.", "The spins are turned slightly, with all the electrons free to relax, and the energy is mapped on E = −Σ J e·e over pairs of unit vectors, so a positive J favours parallel spins.", "The model leaves out anisotropy, which can hold a collinear order against a small gain.", "The Curie–Weiss temperature is much rougher than an ordering temperature, and can have the wrong sign where couplings compete.", "A coupling's neighbours are the number of such pairs that an atom of its first site has, on average.", "An element's sites are numbered as they come in the structure.", "The remaining notes are on the crystal's structure and ground state.", "r²SCAN can choose the wrong magnetic order, or give one to a crystal that really has none."], "caution": "Some of these results are doubtful; see the notes after them.", "structure": {"cell": {"a": 7.7, "b": 3.057, "c": 7.762, "beta": 116.61}, "sites": [["Ca", "2e", 0.1634, 0.25, 0.244], ["Fe", "2e", 0.1276, 0.25, 0.6421], ["Fe", "2e", 0.575, 0.25, 0.2892], ["Fe", "2e", 0.7012, 0.25, 0.0325], ["N", "2e", 0.1307, 0.25, 0.8948], ["N", "2e", 0.5824, 0.25, 0.7557], ["N", "2e", 0.8326, 0.25, 0.4967]], "relaxed_in": "r²SCAN", "starting_structure": "a guess, made by putting other elements into another crystal's structure, and relaxing or resizing it with learned potentials"}, "values": {"neel_temperature_K": null, "mean_field_temperature_K": null, "curie_weiss_temperature_K": -1040, "model_keeps_the_order": false, "magnon_bandwidth_meV": null, "mean_spins_with_what_they_induce_μB": {"Fe1": 3.31, "Fe2": 3.03, "Fe3": 3.37}, "chief_couplings": [{"pair": "Fe2–Fe3", "distance_Å": 2.58, "neighbours": 1, "spins": "parallel", "J_meV": 196.7}, {"pair": "Fe2–Fe3", "distance_Å": 2.89, "neighbours": 1, "spins": "opposed", "J_meV": -104.5}, {"pair": "Fe2–Fe3", "distance_Å": 2.89, "neighbours": 1, "spins": "parallel", "J_meV": -50.7}, {"pair": "Fe1–Fe2", "distance_Å": 2.6, "neighbours": 1, "spins": "opposed", "J_meV": -56.4}, {"pair": "Fe1–Fe2", "distance_Å": 2.6, "neighbours": 1, "spins": "parallel", "J_meV": -9.6}, {"pair": "Fe1–Fe2", "distance_Å": 3.89, "neighbours": 1, "spins": "opposed", "J_meV": -46.7}, {"pair": "Fe1–Fe2", "distance_Å": 6.1, "neighbours": 2, "spins": "opposed", "J_meV": -0.7}, {"pair": "Fe1–Fe1", "distance_Å": 2.68, "neighbours": 1, "spins": "opposed", "J_meV": -76.3}, {"pair": "Fe1–Fe1", "distance_Å": 2.68, "neighbours": 1, "spins": "parallel", "J_meV": -30.7}, {"pair": "Fe1–Fe1", "distance_Å": 3.06, "neighbours": 2, "spins": "opposed", "J_meV": -48.6}, {"pair": "Fe1–Fe3", "distance_Å": 2.73, "neighbours": 1, "spins": "opposed", "J_meV": -79.6}, {"pair": "Fe1–Fe3", "distance_Å": 2.73, "neighbours": 1, "spins": "parallel", "J_meV": -28.8}, {"pair": "Fe2–Fe2", "distance_Å": 3.06, "neighbours": 2, "spins": "opposed", "J_meV": -62.4}, {"pair": "Fe3–Fe3", "distance_Å": 3.06, "neighbours": 2, "spins": "opposed", "J_meV": -106.9}]}, "ground_state": {"method": "r²SCAN", "program": "dft", "energy_above_hull_meV_per_atom": 0, "magnetic_order": "antiferromagnetic"}, "notes_on_the_results": {"notes": ["In this calculation it is an insulator, with a gap of 0.32 eV. That is judged on a k-mesh, between whose points so narrow a gap may close.", "All of one atom's couplings add up to: Fe1 +306, Fe2 +491, Fe3 +526 meV. In such a sum each counts as positive where it favours this order. The model fades them out between 7 and 14 Å, and each sum is of the faded ones, though the chief couplings are given whole. Pairs that the crystal's symmetry relates have different couplings in this order, which no Heisenberg model on a rigid lattice would give. One cause may be that the order strains the cell, so that the pairs' lengths differ from those listed by up to 0.03 Å. The couplings are therefore averaged for all but the magnons, and then add up to: Fe1 +145, Fe2 +380, Fe3 +412 meV. In the model, parallel spins lie 289 meV per spin above this order, with the structure held.", "Cooled in UppASD, the model ends in a spiral or canted state, 9.0 meV per spin below this order. That gain is 5.4% of the cooled state's energy. In that state the Fe1–Fe3 pairs at 2.73 Å that are parallel in this order have a mean cosine of −0.23, and the Fe2–Fe3 pairs at 2.89 Å that are parallel in this order have a mean cosine of −0.26.", "In a classical Monte Carlo (UppASD) the cooled state orders at 359 K, against 1510 K in mean field. Since that state isn't the collinear order that was calculated, neither of its temperatures is given as a value. Couplings from small turns may not hold so far from the calculated order, so they suggest only that turning some spins would lower it. In one direction its order has next to no stiffness, since its layers or chains are hardly coupled or since couplings cancel, and a lone layer or chain of such spins never quite orders. So the Monte Carlo's figure is only an estimate: the temperature at which the order spreads across the finite sample that was simulated, or across one of its layers. Whether and where the real crystal orders would depend on its anisotropy and on quantum fluctuations, which are left out.", "The response is on a k-mesh of 96 points, with a smearing of 0.05 eV.", "With the same couplings, quantum spins that all had one S would have mean-field and Curie–Weiss temperatures (S + 1)/S times as large as these classical ones. But the model's moments differ in size, and if the real spins do too, no such factor holds.", "For Cr, Mn, Fe and Ni, r²SCAN's couplings are usually too strong (judging by Alaei et al., arXiv:2504.15764). Classical spins order too low, which partly hides that in the temperature.", "The remaining notes are on the crystal's structure and ground state.", "In its magnetic order, a distortion strains the crystal by up to 0.5% and shifts atoms by up to 0.04 Å, which is averaged out in the structure that is given.", "Calculated moments can open a gap as narrow as this crystal's in one that is really a metal, as r²SCAN's do in TaSe₂, though a real gap may also be wider."]}, "run_times": {"this_property": ["r²SCAN single point (28 atoms, 60 k-points, spin-polarised, light settings): 14 s on 16 vCPUs (AMD EPYC).", "r²SCAN single point with exchange couplings (28 atoms, 96 k-points, spin-polarised): 35 min on 16 vCPUs (Intel Xeon).", "UppASD, classical Heisenberg Monte Carlo temperature scan with the model's ground state and spin waves (12 spins and 2,512 couplings per cell, supercells of some thousands of spins): 13 min on 2 vCPUs (AMD EPYC).", "Together these used 9.9 vCPU-hours."]}}